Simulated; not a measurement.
{"formula": "Y4Hf3O12", "space_group": "P-1", "property": "point defect", "of": {"defect": "Nb on Hf's site", "site": ["Hf", "2i", 0.4911, 0.9929, 0.7467]}, "method": {"name": "DD-RSH-CAM supercell at one k-point, with the atoms held where r²SCAN left them after a search in PBEsol, and corrected for its size", "program": "VASP 6.6.1, with our DFT code for the band gap and the permittivities, and pydefect 0.10.1 for the correction", "known_error": "Seventeen donors' levels were 0.19 eV from measured ones on average, but the six deeper than 0.1 eV were 0.4 off and the worst 1.7."}, "notes": ["Where Nb has a partly filled d or f shell, its levels are less sure, since its structures and spins come from semilocal functionals, and a hybrid too can misplace such a shell.", "Each charge's spin was chosen at a k-point that splits degenerate levels, and in PBEsol unless another came close there, so a higher one may be the true one. Only the nearest neighbours are listed, so longer bonds may be left out.", "The remaining notes are on the crystal's structure and ground state.", "The gap in r²SCAN is typically 20 to 30% too narrow, by our tests."], "caution": "Some of these results are doubtful; see the notes after them.", "structure": {"cell": {"a": 6.336, "b": 6.432, "c": 12.714, "alpha": 99.26, "beta": 99.21, "gamma": 99.31}, "sites": [["Y", "2i", 0.1139, 0.1332, 0.4016], ["Y", "2i", 0.1909, 0.3888, 0.6822], ["Y", "2i", 0.2045, 0.3902, 0.1815], ["Y", "2i", 0.358, 0.6951, 0.9483], ["Hf", "2i", 0.1073, 0.1426, 0.9055], ["Hf", "2i", 0.3525, 0.6708, 0.4476], ["Hf", "2i", 0.4911, 0.9929, 0.7467], ["O", "2i", 0.0647, 0.8337, 0.9622], ["O", "2i", 0.0698, 0.4129, 0.8426], ["O", "2i", 0.0916, 0.8182, 0.4615], ["O", "2i", 0.0952, 0.4338, 0.343], ["O", "2i", 0.1796, 0.0545, 0.7165], ["O", "2i", 0.1851, 0.0328, 0.2039], ["O", "2i", 0.3132, 0.402, 0.028], ["O", "2i", 0.3287, 0.423, 0.534], ["O", "2i", 0.4223, 0.076, 0.9046], ["O", "2i", 0.4263, 0.7005, 0.2944], ["O", "2i", 0.4273, 0.6835, 0.7783], ["O", "2i", 0.476, 0.1161, 0.4106]], "relaxed_in": "r²SCAN", "starting_structure": "a guess, made by putting other elements into another crystal's structure, and relaxing or resizing it with learned potentials"}, "values": {"host_band_gap_eV": 7.37, "stable_charges": [1, 0, -1, -3], "transition_levels": [{"charges": "+1/0", "above_valence_band_eV": 4.55, "below_conduction_band_eV": 2.82}, {"charges": "0/-1", "above_valence_band_eV": 5.55, "below_conduction_band_eV": 1.82}, {"charges": "-1/-3", "above_valence_band_eV": 6.28, "below_conduction_band_eV": 1.09}]}, "ground_state": {"method": "r²SCAN", "program": "our DFT code", "energy_above_hull_meV_per_atom": 10, "magnetic_order": "none"}, "notes_on_the_results": {"notes": ["Charges from +1 to −3 were calculated, in a supercell of 114 atoms whose images lie 9.7 Å apart. There, at one mean-value k-point, away from Γ, VASP relaxed 23 defect structures with PBEsol, and then, with r²SCAN, the best at each charge that the defect held. A relaxation stops, often at its first step in the second functional, once it is predicted to gain under 4 meV more in the first or 8 meV in the second, and that gain is counted. One that runs out of steps may have up to 50 meV left. The size correction (after Kumagai and Oba) uses a static permittivity of 17 to 21 by axis. Of three sites it is on the one that is lowest at a charge of +1, by 0.12 and 0.20 eV in PBEsol. Its other charges were started only there, and on another site its levels may differ.", "VASP then ran DD-RSH-CAM on five of the defect's structures and on the perfect cell, with the atoms held. Those are the states that were stable in r²SCAN or might become so, with any other spin that lay lowest in PBEsol but that neither of the two could hold, and the hybrid hasn't tested any other charge. The valence-band top is the perfect cell's highest level, moved by r²SCAN's step from its k-point to the true top, and the gap of 7.4 eV is DD-RSH-CAM's by our DFT code. These values leave out spin–orbit coupling, which hardly changes the ground state's gap. DD-RSH-CAM's share of exact exchange falls from 100% at short range to 24% at long range, which is the inverse of the crystal's electronic permittivity, and is half way between at 0.3 Å. Where a band edge is made of d levels whose shell isn't full, DD-RSH-CAM's gap can be far too wide: by 1 to 3 eV in the monoxides from MnO to NiO (Liu et al., 2020, J. Phys.: Condens. Matter 32, 015502). In our tests it is 0.7 eV too wide in TiO₂, whose shell is empty, and in LiCoO₂, whose cobalt has no moment, it is 6.5 eV where HSE06 gives 4.2.", "As the Fermi level rises through the gap, the defect's charge goes from +1 to 0, then −1, then −3. (+1/0) lies 4.55 eV above the valence-band top and 2.82 eV below the conduction-band bottom. (0/−1) lies 5.55 eV above the valence-band top and 1.82 eV below the conduction-band bottom. (−1/−3) lies 6.28 eV above the valence-band top and 1.09 eV below the conduction-band bottom. It takes more than one electron at once (negative U), and there the charge −2 lies 0.18 eV higher.", "Counting from the valence-band top, the study from r²SCAN's energies, in HSE06's gap of 6.1 eV, has (+1/0) at 4.02 eV; (0/−1) at 4.85 eV; (−1/−3) at 5.30 eV. That puts (+1/0) 2.10 eV, (0/−1) 1.27 eV and (−1/−3) 0.82 eV below HSE06's conduction-band bottom.", "At a charge of +1, it has 6 O at 1.98 to 2.09 Å, where Hf had 6 O at 2.06 to 2.13 Å. At a charge of 0, with one unpaired electron and 92% of the atoms' spin on one Nb, it has 6 O at 2.01 to 2.16 Å, where Hf had 6 O at 2.06 to 2.13 Å. At a charge of −1, with two unpaired electrons and 92% of the atoms' spin on one Nb, it has 6 O at 2.13 to 2.23 Å, where Hf had 6 O at 2.06 to 2.13 Å. At a charge of −3, with two unpaired electrons and 87% of the atoms' spin on one Nb, it has 6 O at 2.19 to 2.38 Å, where Hf had 6 O at 2.06 to 2.13 Å, and lies 0.4 Å off the site.", "In the study in r²SCAN, the last electron at a charge of −3 is bound hardly more deeply, if at all, than one that traps itself in the perfect crystal, which gains 0.70 eV with its self-interaction avoided. So it may belong or pass to the host, and that charge may not be stable.", "The remaining notes are on the crystal's structure and ground state.", "The crystal lies 10 meV per atom above another structure of this formula, one from our own calculations in space group P-1 too but with its atoms arranged differently."]}, "run_times": {"this_property": ["Our DFT code, r²SCAN DFPT permittivity and Born charges with their ground state (38 atoms, 24 k-points, further k-points of its own for the field's response): 34 s on 16 vCPUs (AMD EPYC).", "Our DFT code, RPA@r²SCAN dielectric matrix at one q-point with its ground state (38 atoms, 2 k-points, 2,066 empty bands, 150 eV screening cutoff): 2.9 min on 16 vCPUs (Intel Xeon).", "Our DFT code, DD-RSH-CAM single point (38 atoms, 12 k-points): 3.6 min on 16 vCPUs (AMD EPYC).", "Our DFT code, DD-RSH-CAM's screened stand-in single point with band energies (38 atoms, 12 k-points, bands at 6 k-points): 5.8 min on 16 vCPUs (AMD EPYC).", "Our DFT code, r²SCAN single point (38 atoms, 24 k-points): 10 s on 16 vCPUs (AMD EPYC).", "Our DFT code, HSE06 single point with band energies (38 atoms, 12 k-points, bands at 6 k-points): 7.8 min on 16 vCPUs (AMD EPYC).", "Our DFT code, r²SCAN single point with band energies (38 atoms, 50 k-points, bands at 4 k-points): 20 s on 16 vCPUs (Intel Xeon).", "Our DFT code, r²SCAN DFPT Γ-point phonons, permittivity and Born charges with their ground state (38 atoms, 24 k-points, further k-points of its own for the field's response): 3.6 min on 16 vCPUs (AMD EPYC).", "pydefect, finite-size charge corrections, 28 runs: 2 to 3 s each on 4 vCPUs (AMD EPYC), summing to 68 s.", "Its runs, timed or not, include those on the perfect crystal, and the semilocal search for the defect's structures."]}}